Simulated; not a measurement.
{"formula": "Cr2FeIr3", "space_group": "Cmmm", "property": "Mössbauer parameters", "of": {"nucleus": "193Ir"}, "method": {"name": "r²SCAN", "program": "dft", "known_error": "These runs use the DFT code's usual PAW data, as the ground state did."}, "notes": ["The hyperfine field rests on the calculated magnetic order, leaves out its orbital and dipolar parts, which can be as large, and isn't given as a value. It has hardly been tested at this nucleus, and may be several times off.", "Spin–orbit coupling is left out, which can move the gradients at and beside Ir. In our tests it moved some heavy elements' by next to nothing, and Bi's in Bi₂Se₃ by over half.", "The gradients are those of the magnetic state, whose order, uneven filling of the orbitals or slight distortion can give a site a gradient or an asymmetry that the structure's symmetry forbids.", "The remaining notes are on the crystal's structure and ground state.", "r²SCAN can give a metal moments that are too large, or that the real one lacks, and can choose the wrong order.", "r²SCAN's large moments on Cr made several metals' volumes over 5% too large in our tests."], "values": {"sites": {"Ir1": {"isomer_shift_mm_per_s": 0.93, "quadrupole_splitting_mm_per_s": 1.69, "Vzz_1e21_V_per_m2": 10.9, "asymmetry": 0.13, "Vzz_axis": "along c", "contact_hyperfine_field_T": null}, "Ir2": {"isomer_shift_mm_per_s": 1.02, "quadrupole_splitting_mm_per_s": 1.42, "Vzz_1e21_V_per_m2": 9.22, "asymmetry": 0.09, "Vzz_axis": "along c", "contact_hyperfine_field_T": null}}, "mean_isomer_shift_mm_per_s": 0.99}, "structure": {"cell": {"a": 3.833, "b": 11.495, "c": 3.653}, "sites": [["Cr", "4i", 0, 0.3329, 0], ["Fe", "2a", 0, 0, 0], ["Ir", "2c", 0.5, 0, 0.5], ["Ir", "4j", 0, 0.1645, 0.5]], "relaxed_in": "r²SCAN", "starting_structure": "a calculated one from the Alexandria database"}, "ground_state": {"method": "r²SCAN", "program": "dft", "energy_above_hull_meV_per_atom": 0, "magnetic_order": "antiferromagnetic"}, "notes_on_the_results": {"notes": ["The parameters are for atoms at rest. Velocities are for the γ ray of 73 keV. The splitting has the sign of eQVzz, for the ground level's tabulated quadrupole moment Q of +751 mb (Stone, IAEA, INDC(NDS)-0833, 2021). A site's number counts its element's sites in the structure's order.", "At Ir1 the calculation gives a contact hyperfine field of size 6.9 T.", "At Ir2 the calculation gives a contact hyperfine field of size 7.3 T.", "By Löwdin's projections in the DFT code, Ir1's d orbitals hold 8.00 electrons, and dxy + dx²−y² − (dxz + dyz)/2 − dz² is −0.09, with z along the axis of Vzz; Ir2's d orbitals hold 7.97 electrons, and dxy + dx²−y² − (dxz + dyz)/2 − dz² is −0.08, with z along the axis of Vzz. These counts move charge from anions to cations, so they compare only between sites with like neighbours, and to about 0.03 electron. A positive imbalance makes Vzz more positive, but uneven p orbitals, which aren't counted, often outweigh it.", "The isomer shift is against Ir metal, from the density at the nucleus by a straight line that is fitted to the measured shifts of 7 sites. So few sites make the known error itself unsure, and five of them are complex ions, which we calculated in salts of our own choice."]}, "run_times": {"this_property": ["r²SCAN single point with electric field gradients (12 atoms, 1,144 k-points, spin-polarised): 47 s on 16 vCPUs (Intel Xeon).", "r²SCAN single point with electric field gradients on a coarser k-mesh as a check (12 atoms, 540 k-points, spin-polarised): 4.3 min on 4 vCPUs (Intel Xeon).", "r²SCAN single point (12 atoms, 540 k-points, spin-polarised): 36 s on 16 vCPUs (AMD EPYC).", "Together these used 39 vCPU-minutes."]}}